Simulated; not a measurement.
{"material": "amorphous Al₅₆Hf₄₄ oxynitride with 50% N", "nominal_atomic_percent": {"Al": 23.57, "Hf": 18.52, "N": 28.96, "O": 28.96}, "how_its_cells_were_made": "The learned potential PET-MAD-S 1.6 cooled 6 melts of about 101 atoms (starting temperature 4200 to 4400 K) at 92 to 96 K/ps, with its pressure corrected to DFT's, to 45% of their starting temperature, and then to 300 K in a few ps. VASP, in r²SCAN+rVV10 without spin, then relaxed each glass's atoms and volume at 0 K. Springs kept the hot anions from pairing. So fast a quench leaves more disorder than a real glass has, and the composition may really crystallise or unmix.", "cell": "Number 5 of 6. One cell's values scatter about the glass's.", "atoms_in_the_cell": {"Al": 24, "Hf": 19, "N": 30, "O": 29}, "structure": {"method": "A learned potential's quench, last relaxed in r²SCAN+rVV10 by our DFT code.", "cubic_cell_side_angstrom": 10.869, "positions_angstrom": {"Al": [[7.81, 2.46, 7.87], [9.97, 8.08, 2.68], [7.21, 9.23, 1.94], [5.73, 6.07, 6.2], [6.7, 4.48, 4.35], [1.92, 6.91, 10.03], [0.39, 6.51, 7.7], [7.37, 8.92, 6.85], [4.85, 6.94, 3.28], [5.08, 3.02, 6.77], [8.18, 5.98, 8.08], [2.54, 5.79, 1.43], [6.6, 9.68, 9.59], [9.62, 5.71, 5.15], [2.96, 0.5, 2.58], [2.99, 8.98, 5.06], [7.25, 7.42, 10.74], [5.43, 9.86, 3.73], [9.82, 6.16, 10.59], [2.85, 4.97, 6.93], [8.15, 10.11, 4.43], [9.22, 3.17, 10.07], [2.63, 2.07, 8.02], [3.24, 3.91, 9.66]], "Hf": [[9.69, 8.82, 9.42], [10.67, 0.89, 2.49], [5.96, 1.99, 2.81], [9.0, 2.66, 4.63], [5.08, 0.05, 6.49], [1.39, 9.41, 0.9], [10.39, 3.73, 7.39], [4.73, 7.88, 8.16], [0.69, 1.25, 10.34], [9.99, 4.9, 2.38], [1.88, 9.4, 7.92], [10.78, 8.6, 5.67], [2.3, 0.87, 5.46], [5.82, 4.67, 1.14], [1.3, 3.44, 3.95], [4.6, 1.73, 0.02], [7.72, 0.89, 0.29], [4.26, 8.16, 0.83], [1.75, 6.39, 4.48]], "N": [[6.78, 7.12, 7.24], [1.44, 9.91, 5.68], [8.51, 4.81, 3.99], [3.26, 7.54, 4.01], [9.13, 2.36, 6.58], [5.88, 0.3, 10.35], [9.81, 1.41, 0.65], [10.39, 2.97, 2.99], [5.59, 8.49, 2.47], [1.44, 7.28, 6.36], [7.92, 9.32, 0.25], [6.48, 9.97, 5.31], [10.53, 7.03, 4.15], [1.34, 5.07, 2.66], [9.66, 5.94, 6.95], [6.73, 2.53, 1.06], [8.42, 4.14, 8.6], [2.93, 8.09, 9.07], [0.11, 9.58, 2.42], [8.54, 7.0, 9.59], [0.69, 10.1, 9.82], [4.36, 6.1, 1.67], [2.18, 7.52, 0.87], [3.82, 10.52, 4.3], [2.64, 2.13, 9.88], [0.21, 6.95, 9.51], [5.63, 8.05, 10.11], [1.66, 1.44, 3.66], [3.7, 3.61, 7.85], [4.17, 1.68, 1.97]], "O": [[9.9, 6.86, 1.39], [2.44, 5.23, 10.51], [4.79, 3.8, 10.49], [5.62, 4.04, 3.02], [7.16, 6.05, 0.96], [5.91, 6.2, 4.46], [10.76, 2.77, 9.19], [10.7, 8.88, 7.68], [6.73, 10.85, 2.73], [9.69, 4.48, 0.39], [1.39, 2.24, 6.72], [3.04, 0.35, 7.62], [8.84, 9.18, 5.8], [5.79, 9.69, 7.95], [6.06, 4.33, 6.09], [6.2, 1.78, 7.39], [1.32, 4.96, 7.82], [2.59, 4.66, 5.19], [7.03, 2.56, 4.47], [10.79, 4.22, 5.29], [9.17, 0.64, 3.97], [8.11, 9.54, 8.42], [4.22, 1.84, 5.76], [1.52, 0.7, 1.25], [3.3, 9.89, 1.47], [4.17, 6.2, 7.05], [3.85, 9.03, 6.63], [8.4, 8.83, 3.15], [8.21, 1.72, 9.44]]}}, "density": {"method": "The volume that VASP's r²SCAN+rVV10 gave after the learned potential's quench.", "known_error": "It was 4% from the measured density (root mean square) in 45 oxide glasses and dense films.", "g_per_cm3": 6.37}, "thermal_conductivity": {"method": "Calculated by the harmonic theory of Allen and Feldman, in r²SCAN+rVV10 without spin, by our plane-wave PAW DFT code. That relaxed the cell's atoms again at its volume, to 0.003 eV/Å, and found its force constants by perturbation theory, at 500 eV and Γ. They were interpolated to 4×4×4 wavevectors, with the long-ranged forces of the Born charges. A mode's diffusivity sums its couplings to the others by the heat flux, and we gave that sum's delta function a Gaussian's standard deviation of 1.4 meV, which is four spacings of the lower half of the modes. The modes have Bose–Einstein statistics, and the structure is frozen at every temperature. Anharmonicity, the long free paths of sound waves, any electrons' heat and a film's interfaces are left out.", "known_error": "It usually reads low, and it failed its check on films. For about 55 bulk oxide glasses at room temperature, it gave a median 0.8 of the measured value, and 0.65 to 1.1 for eight in ten. About a quarter of those were measured as diffusivities, which we multiplied by our own heat capacities. For 19 oxide and nitride films the median was 0.8 too, but that range was 0.5 to 1.6, and it predicted the changes between one laboratory's films no better than assuming none. In–Zn and In–Ga–Zn oxides read 0.45 to 0.75, and no oxide of Hf or Zr could be checked. Other temperatures are nearly unchecked, and the cold values can be much lower still, as Si₃N₄'s was at 100 K.", "at_300_k_w_per_m_k": 0.758, "along_x_y_and_z_at_300_k_w_per_m_k": [0.782, 0.693, 0.798], "by_temperature_w_per_m_k": {"100 K": 0.31, "150 K": 0.461, "200 K": 0.585, "250 K": 0.683, "300 K": 0.758, "400 K": 0.857, "500 K": 0.915, "600 K": 0.951}}, "dielectric_response": {"method": "Perturbation theory in r²SCAN+rVV10 by our DFT code, on a shifted 2×2×2 mesh, with the ions' part from the harmonic modes at Γ. One soft mode can dominate that part in a cell.", "known_error": "These weren't themselves checked against measurements. In 356 oxide cells both constants were a median 2% above those of a method in VASP, whose static constant erred by about 25% against measured oxides. That one was 1.6 to 1.8 times too high for five of nine films with much La or Zr, and only 0.4 to 0.6 of the four highest measured constants, those of Nb₂O₅, SrTa₂O₆, LaLuO₃ and a bismuth borate.", "electronic_dielectric_constant": 4.5, "static_dielectric_constant": 13.9, "mean_born_charges_e": {"Al": 2.78, "Hf": 4.34, "N": -2.74, "O": -2.31}}, "run_times": ["r²SCAN+rVV10 relaxation, perturbation theory with a field and Allen–Feldman sums in our DFT code (102 atoms): 695 s on 16 vCPUs (AMD EPYC)."]}